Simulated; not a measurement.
{"formula": "SrPd12Si6", "space_group": "R-3m", "property": "electric field gradients and quadrupole couplings", "method": {"name": "r²SCAN", "program": "our DFT code", "known_error": "In our tests on 74 crystals, 83 quadrupole couplings of various elements lay typically 10% from the measured ones, and within 25% four times in five, though small ones can be far off."}, "notes": ["The gradients are for atoms at rest. Vzz is the tensor's principal value of largest size. A coupling is the size of eQVzz/h, for the isotope's tabulated quadrupole moment Q (Stone, IAEA, INDC(NDS)-0833, 2021). A site's number counts its element's sites in the structure's order."], "caution": "Some of these results are doubtful; see the notes after them.", "values": {"sites": {"Sr": {"Vzz_1e21_V_per_m2": -3.46, "asymmetry": 0.0, "isotope": "87Sr", "quadrupole_coupling_size_MHz": 25.5, "highest_NQR_line_MHz": 4.25}, "Pd1": {"Vzz_1e21_V_per_m2": -2.23, "asymmetry": 0.68, "Vzz_axis": "at 42° to its shortest bond (to Si)", "isotope": "105Pd", "quadrupole_coupling_size_MHz": 35.6, "highest_NQR_line_MHz": 9.92}, "Pd2": {"Vzz_1e21_V_per_m2": 6.04, "asymmetry": 0.37, "Vzz_axis": "towards a neighbouring Si", "isotope": "105Pd", "quadrupole_coupling_size_MHz": 96.5, "highest_NQR_line_MHz": 28.2}, "Si": {"Vzz_1e21_V_per_m2": 2.2, "asymmetry": 0.61}}}, "structure": {"cell": {"a": 11.237, "c": 8.409}, "sites": [["Sr", "3a", 0, 0, 0], ["Pd", "18g", 0.3731, 0, 0.5], ["Pd", "18h", 0.0897, 0.9103, 0.3544], ["Si", "18h", 0.1447, 0.8553, 0.6093]], "relaxed_in": "r²SCAN", "starting_structure": "a calculated one from the Alexandria database"}, "ground_state": {"method": "r²SCAN", "program": "our DFT code", "energy_above_hull_meV_per_atom": 31, "magnetic_order": "none"}, "notes_on_the_results": {"notes": ["By Löwdin's projections, Pd1's d orbitals hold 9.27 electrons, and dxy + dx²−y² − (dxz + dyz)/2 − dz² is −0.01, with z along the axis of Vzz; Pd2's d orbitals hold 9.34 electrons, and dxy + dx²−y² − (dxz + dyz)/2 − dz² is +0.02, with z along the axis of Vzz. These counts move charge from anions to cations, so they compare only between sites with like neighbours, and to about 0.03 electron. A positive imbalance makes Vzz more positive, but uneven p orbitals, which aren't counted, often outweigh it.", "The gradient at Pd1 and Pd2 is what is left of large parts that cancel. In our repeats of gradients over 0.3 × 10²¹ V/m² that passed our other checks, our DFT code's and VASP's sizes differed by over a quarter at 3 of 36 sites of Pd and 12 of 55 of Pt.", "At Sr and Si, a coarser mesh of k-points may change the gradient by up to a quarter, or by 0.04 × 10²¹ V/m² where it is small."]}, "run_times": {"this_property": ["Our DFT code, r²SCAN single point with electric field gradients, 2 runs (19 atoms): 14 s (7×7×7 k-mesh) and 21 s (9×9×9 k-mesh) on 16 vCPUs.", "Our DFT code, r²SCAN single point (19 atoms, 7×7×7 k-mesh): 16 s on 16 vCPUs (AMD EPYC).", "Together these used 14 vCPU-minutes."]}}